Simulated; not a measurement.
{"formula": "C24H12B2N4O4", "space_group": "P-1", "property": "Bader charges", "method": {"name": "r²SCAN+rVV10, with Bader's analysis of the density", "program": "our DFT code", "known_error": "In our tests on over 100 crystals, our DFT code's and VASP's mean charges of an element differed by 0.01 e in the median, and by about 0.3 e at most, in perchlorates, where our DFT code's match a calculation with all the electrons."}, "notes": ["Sites are numbered by element in the order of the structure's list, and are given only where an element's atoms differ by 0.05 e or more.", "A Bader charge is not an oxidation state: in a salt it's usually smaller, and in an alloy it also counts how the atoms share the space.", "Our own script averages the atoms' charges, and gives any maximum of the density on a bond between two like atoms of a non-metal or metalloid to those atoms."], "caution": "The crystal's structure or ground state is in some doubt; see the notes after the results.", "structure": {"cell": {"a": 7.057, "b": 8.482, "c": 9.047, "alpha": 68.12, "beta": 83.23, "gamma": 74.91}, "sites": [["C", "2i", 0.0145, 0.047, 0.2958], ["C", "2i", 0.0545, 0.8673, 0.3643], ["C", "2i", 0.0803, 0.3851, 0.8771], ["C", "2i", 0.1709, 0.1232, 0.2879], ["C", "2i", 0.2387, 0.7675, 0.4219], ["C", "2i", 0.2865, 0.3474, 0.8864], ["C", "2i", 0.2987, 0.0343, 0.9743], ["C", "2i", 0.3557, 0.0231, 0.3456], ["C", "2i", 0.3713, 0.4927, 0.8432], ["C", "2i", 0.3939, 0.1748, 0.9408], ["C", "2i", 0.3942, 0.8412, 0.414], ["C", "2i", 0.4, 0.8657, 0.0324], ["H", "2i", 0.1305, 0.8756, 0.7456], ["H", "2i", 0.1491, 0.264, 0.2363], ["H", "2i", 0.1439, 0.066, 0.9503], ["H", "2i", 0.3285, 0.7598, 0.0559], ["H", "2i", 0.4714, 0.089, 0.3359], ["H", "2i", 0.4634, 0.238, 0.54], ["B", "2i", 0.0416, 0.5911, 0.4686], ["O", "2i", 0.0707, 0.2414, 0.6072], ["O", "2i", 0.2324, 0.5945, 0.4881], ["N", "2i", 0.089, 0.5881, 0.1273], ["N", "2i", 0.436, 0.6145, 0.8059]], "relaxed_in": "r²SCAN+rVV10", "starting_structure": "a measured one from the Crystallography Open Database"}, "values": {"mean_charges_e": {"C": 0.26, "H": 0.09, "B": 1.54, "O": -1.36, "N": -1.23}, "charges_of_unlike_sites_e": {"C1": 0.0, "C2": 0.46, "C3": 0.95, "C4": -0.04, "C5": 0.47, "C6": 0.22, "C7": 0.0, "C8": -0.02, "C9": 0.97, "C10": 0.06, "C11": 0.01, "C12": 0.01, "H1": 0.09, "H2": 0.06, "H3": 0.08, "H4": 0.13, "H5": 0.08, "H6": 0.1}, "mean_basin_volumes_Å3": {"C": 10.0, "H": 6.4, "B": 5.9, "O": 17.0, "N": 21.6}}, "ground_state": {"method": "r²SCAN+rVV10", "program": "our DFT code", "energy_above_hull_meV_per_atom": 396, "magnetic_order": "none"}, "notes_on_the_results": {"notes": ["The remaining notes are on the crystal's structure and ground state.", "Its volume ends 6% smaller than in the measured structure from which it began. The calculation leaves out thermal and zero-point expansion.", "In our tests on crystals of molecules, so narrow a gap in r²SCAN+rVV10 was typically 25 to 40% narrower than HSE06's, which may itself be too narrow."]}, "run_times": {"this_property": ["Our DFT code, r²SCAN+rVV10 single point with Bader charges (46 atoms, 80 k-points): 39 s on 16 vCPUs (AMD EPYC)."]}}